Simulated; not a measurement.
{"formula": "La3TiN4", "space_group": "Pmn2_1", "property": "magnetic ground state among collinear orders", "method": {"name": "r²SCAN", "program": "dft", "known_error": "On metals with no moment on V to Ni or in an f shell in our tests, it told rightly whether a magnet has a net moment or is an antiferromagnet in 4 of 7, gave moments to 7 of 18 that have no magnetic order, and made weak magnets' moments several times too large. Its competing phases and elements may have used any of our builds. Put on one zero, their energies agreed within 0.13 meV per atom in nine of ten, but about one magnetic run in fifty ended in another state."}, "notes": ["The moments are spins alone, and a site's is that within a sphere whose radius is about 0.4 of its atom's shortest bond.", "A label such as La1 counts that element's sites, in the structure's order.", "The polarisation is averaged over about 0.1 eV."], "caution": "Some of these results are doubtful; see the notes after them.", "values": {"magnetic_order": "ferromagnetic", "kind_of_order_is_decided_in_this_method": false, "net_moment_μB_per_formula_unit": 0.79, "magnetisation_T": 0.062, "site_moments_μB": {"La1": 0.04, "La2": 0.05, "Ti": 0.03}, "spin_polarisation_at_fermi_level_percent": 52, "list_of_orders": [{"order": "parallel spins", "energy_meV_per_magnetic_atom": 0}, {"order": "no moments", "energy_meV_per_magnetic_atom": 17.4}]}, "structure": {"cell": {"a": 7.585, "b": 7.051, "c": 5.593}, "sites": [["La", "2a", 0, 0.1288, 0], ["La", "4b", 0.2424, 0.3429, 0.4937], ["Ti", "2a", 0, 0.8251, 0.5223], ["N", "2a", 0, 0.0994, 0.4763], ["N", "2a", 0, 0.8053, 0.8636], ["N", "4b", 0.2228, 0.6985, 0.4381]], "relaxed_in": "r²SCAN", "starting_structure": "a calculated one from the Alexandria database"}, "ground_state": {"method": "r²SCAN", "program": "dft", "energy_above_hull_meV_per_atom": 93}, "notes_on_the_results": {"notes": ["By their coarse meshes of k-points, the list's energies can be several meV off.", "The magnetic order is undecided, since a rougher run with opposed spins, which are slight within the atomic spheres, ended near or below parallel spins and wasn't followed up. The values are for the lowest of the other states. The pairs that N bridges at over 140° are La–N–La at 5.59 Å (172°). DFT often gives a metal weak moments that the real one lacks, so this one's may not be real.", "No state is clearly lower than this one, of those found from eight collinear starts. The list's distances and energies, per La or Ti atom, are from rougher runs with fewer k-points, on the structure relaxed from parallel spins. With the two compared states relaxed and with the full k-points, the best other state lies 11.6 meV per La or Ti atom higher. Most of the moment lies outside the spheres of the atoms that count as magnetic, so these energies aren't couplings between those atoms' spins. One rougher run, whose opposed spins are slight within the atomic spheres, ended 0.4 meV per La or Ti atom below parallel spins, and isn't counted among the other states. So parallel spins may lead by less or not at all."]}}